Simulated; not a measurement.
{"formula": "CmCl5", "space_group": "P-1", "property": "effective masses", "method": {"name": "r²SCAN+rVV10 without spin–orbit coupling or phonons, as the bare bands' conductivity masses, averaged over each edge's carriers at 300 K", "program": "The DFT code and BoltzTraP2 26.3.1"}, "notes": ["The layers lie in the ab plane.", "A carrier's mass is the harmonic mean over directions.", "The distance to the next band is the least at one k-point, among the states within 0.1 eV of the edge.", "The moments are held in their order, which a real crystal may have lost at 300 K. Another order, even of nearly the same energy, can halve or double a heavy mass.", "Values are capped at 50 mₑ. A heavier mass is only rough, and the interpolation's noise can make it far too light.", "In reality an actinide's 5f bands are much changed by spin–orbit coupling and by correlation, which are left out, so the figures for any edge that is made of them are only a rough guide.", "The remaining notes are on the crystal's structure and ground state.", "Rough estimates, from structures that learned potentials relaxed, put some other structures of this formula higher, and DFT didn't calculate them.", "Nearly all the compounds of Cm from which the hull is built are copies of like elements' compounds, so a missing competing phase is likelier than usual.", "A partly filled 5f shell has several states in r²SCAN, and a calculation can end in one that is up to 0.1 eV per atom above the lowest, with another gap and another ranking of the magnetic orders.", "The ground state's moments on curium are the spins alone, without the orbital moments that spin–orbit coupling brings. The real moments on curium, and their order, may be quite different, or they may vanish.", "r²SCAN puts the filled 5f levels of curium too high and the empty ones too low, so the real gap may be much wider than r²SCAN's, as it was by 1.5 to 2 eV in our tests of three dioxides.", "r²SCAN+rVV10 can choose the wrong magnetic order, or give one to a crystal that really has none."], "caution": "Some of these results are doubtful; see the notes after them.", "values": {"electron_mass_mₑ": 6.3, "electron_masses_by_direction_mₑ": {"at 10° from [1−11]": 2.5, "at 27° from a": 14, "at 22° from [011]": "over 50"}, "electron_mass_within_layers_mₑ": 7.5, "electron_density_of_states_mass_mₑ": 9.5, "effective_density_of_conduction_states_at_300_K_per_cm3": 7.4e+20, "distance_to_the_next_conduction_band_of_its_spin_eV": 0.0, "hole_mass_mₑ": 5.7, "hole_masses_by_direction_mₑ": {"at 2° from b": 2.4, "at 8° from c": 12, "at 4° from the normal to the bc plane": "over 50"}, "hole_mass_within_layers_mₑ": 4.6, "hole_density_of_states_mass_mₑ": 12, "effective_density_of_valence_states_at_300_K_per_cm3": 1.1e+21, "distance_to_the_next_valence_band_of_its_spin_eV": 0.0}, "structure": {"cell": {"a": 4.07, "b": 5.383, "c": 8.12, "alpha": 94.5, "beta": 96.62, "gamma": 90.44}, "sites": [["Cm", "1a", 0, 0, 0], ["Cl", "1c", 0, 0.5, 0], ["Cl", "2i", 0.1148, 0.3631, 0.5599], ["Cl", "2i", 0.4494, 0.9658, 0.7761]], "relaxed_in": "r²SCAN+rVV10", "starting_structure": "a guess, made by putting other elements into another crystal's structure, with its cell estimated from like compounds, by learned potentials and a fit to DFT's volumes"}, "ground_state": {"method": "r²SCAN+rVV10", "program": "dft", "energy_above_hull_meV_per_atom": 88, "magnetic_order": "antiferromagnetic"}, "notes_on_the_results": {"notes": ["Electrons: 2.53 mₑ at 10° from [1−11], 13.8 at 27° from a and 130 at 22° from [011], with a harmonic mean of 6.31. Within the layers the mass runs from 4.66 mₑ at 10° from [1−10] to 18.5 at 6° from [110], with a harmonic mean of 7.45. Their density-of-states mass, with all bands and valleys, is 9.54 mₑ. At the edge's own wavevector, the next band of its spin lies 0.15 eV higher. Among the states within 0.1 eV of the edge, that vertical distance falls to zero.", "Holes: 2.39 mₑ at 2° from b, 11.6 at 8° from c and 56 at 4° from the normal to the bc plane, with a harmonic mean of 5.75. Within the layers the mass runs from 2.39 mₑ along b to 49.1 along a, with a harmonic mean of 4.57. Their density-of-states mass, with all bands and valleys, is 12.1 mₑ. At the edge's own wavevector, the next band of its spin lies 0.11 eV lower. Among the states within 0.1 eV of the edge, that vertical distance falls to zero.", "The magnetic cell is twice as large as the crystal's primitive cell. That folds the bands, so the next band can be the same one, brought from another wavevector.", "A check of the slopes at some points suggests that the interpolation makes the electrons about 11% too heavy."], "on_the_method": {"known_error": "We have no test on magnets or on bands as narrow as its electrons' and holes', whose masses depend strongly on the functional, and whose real carriers often hop as small polarons."}}, "run_times": {"this_property": ["r²SCAN+rVV10 single point with band energies, 6 runs (12 atoms, 120 k-points, spin-polarised): from 44 s (bands at 1 k-point) to 1.8 min (bands at 320 k-points) on 16 vCPUs (Intel Xeon), summing to 7.6 min.", "BoltzTraP2, band interpolation and Boltzmann transport (12 atoms, 26 bands, 624 irreducible k-points): 13 s on 4 vCPUs (Intel Xeon).", "Together these used 2.0 vCPU-hours."]}}